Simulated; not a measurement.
{"formula": "Hf3Mn2Al", "space_group": "P4/mmm", "property": "relaxed structure and formation energy", "method": {"name": "r²SCAN", "program": "our DFT code", "known_error": "On alloys and other crystals with few anions or none in our tests, it missed measured formation enthalpies by 0.05 eV per atom and volumes by 1.5% on average. Its competing phases and elements may have used any of our builds. Put on one zero, their energies agreed within 0.13 meV per atom in nine of ten, but about one magnetic run in fifty ended in another state."}, "notes": ["A learned potential took the relaxation's first steps, and DFT finished it. No distortion of lower symmetry was looked for, except any that an order of spins or orbitals brings, so the crystal may be unstable against one.", "The values with spin–orbit coupling rest on a further run, with no atom moved. All the others leave it out. In our tests on six compounds, our DFT code and VASP differed by 0.01 eV per atom on average in the coupling's effect on the formation energy.", "The hull is built from a list of measured and predicted phases of these elements, in the same method. Most of those were relaxed by a learned potential and then loosely by DFT, which in a few left the potential's cell as it was.", "In our tests the cohesive energies of 22 transition metals missed by 0.4 eV per atom on average, and a compound carries its elements' errors in proportion.", "The states at the Fermi level are averaged over about 0.1 eV.", "A label such as Hf1 counts that element's sites, in the structure's order.", "The formation energy is relative to hcp Hf, antiferromagnetic δ-Mn (lower in r²SCAN than its usual form) and fcc Al.", "Our list of phases has no other structure of this formula, so none was compared."], "structure": {"cell": {"a": 3.216, "c": 9.663}, "sites": [["Hf", "1a", 0, 0, 0], ["Hf", "2g", 0, 0, 0.3131], ["Mn", "2h", 0.5, 0.5, 0.1697], ["Al", "1d", 0.5, 0.5, 0.5]], "relaxed_in": "r²SCAN", "before_relaxation": {"source": "a calculated one from the Alexandria database", "space_group": "P4/mmm", "cell": {"a": 3.223, "c": 9.721}, "sites": [["Hf", "1a", 0, 0, 0], ["Hf", "2g", 0, 0, 0.3136], ["Mn", "2h", 0.5, 0.5, 0.1681], ["Al", "1d", 0.5, 0.5, 0.5]]}}, "values": {"formation_energy_eV_per_atom": -0.155, "energy_above_hull_meV_per_atom": 114, "cohesive_energy_eV_per_atom": 5.01, "band_gap_eV": 0.0, "states_at_fermi_level_per_eV_per_atom": 0.51, "unenhanced_sommerfeld_coefficient_mJ_per_K2_per_mol_of_atoms": 1.21, "density_g_per_cm3": 11.17, "volume_Å3_per_atom": 16.66, "magnetic_order": "none", "formation_energy_with_spin_orbit_eV_per_atom": -0.165, "band_gap_with_spin_orbit_eV": 0.0, "states_at_fermi_level_with_spin_orbit_per_eV_per_atom": 0.5, "dimensions_of_bonding": 3, "is_polar": false, "nearest_neighbours_Å": {"Hf–Mn": 2.66, "Hf–Al": 2.9}, "neighbours": {"Hf1": "8 Mn at 2.80 Å and 6 Hf (2 at 3.03 and 4 at 3.22 Å)", "Hf2": "4 Mn at 2.66 Å, 4 Al at 2.90 Å and 6 Hf (1 at 3.03, 4 at 3.22 and 1 at 3.61 Å)", "Mn": "8 Hf (4 at 2.66 and 4 at 2.80 Å), 1 Al at 3.19 Å and 5 Mn (4 at 3.22 and 1 at 3.28 Å)", "Al": "8 Hf at 2.90 Å, 2 Mn at 3.19 Å and 4 Al at 3.22 Å"}, "lowest_mixture_of_other_formulas": [{"formula": "HfMn2", "space_group": "P6_3/mmc", "share_of_atoms": 0.5, "formation_energy_eV_per_atom": -0.192, "structure_is_from": "the Materials Project"}, {"formula": "Hf4Al3", "space_group": "P6/mmm", "share_of_atoms": 0.389, "formation_energy_eV_per_atom": -0.446, "structure_is_from": "the Materials Project"}, {"formula": "Hf", "share_of_atoms": 0.111}], "energy_above_that_mixture_meV_per_atom": 114}, "notes_on_the_results": {"notes": ["This is the lowest state found from 15 collinear starts. With the two compared states relaxed and with the full k-points, this state lies 70 meV per Mn below the state whose large Mn spins are parallel."]}, "run_times": {"relaxation_and_ground_state": ["The learned potential PET-OMat, first guess at the structure, which DFT may not use (6 atoms): 10 s on 4 vCPUs (AMD EPYC).", "Our DFT code, r²SCAN single point, 18 runs: from 6 s (6 atoms, 432 k-points, light settings) to 47 s (12 atoms, 242 k-points, spin-polarised, light settings) on 4 vCPUs, summing to 7.3 min.", "Our DFT code, r²SCAN single point, 2 runs (12 atoms, 216 k-points, spin-polarised, light settings): 18 to 21 s each on 16 vCPUs (AMD EPYC).", "Our DFT code, r²SCAN relaxation, 4 runs (6 atoms, spin-polarised): from 12 s (384 k-points, 5 steps) to 24 s (864 k-points, 6 steps) on 16 vCPUs (AMD EPYC), summing to 64 s.", "Our DFT code, r²SCAN single point, 3 runs (spin-polarised, light settings): from 28 s (6 atoms, 384 k-points) to 6.1 min (12 atoms, 192 k-points) on 4 vCPUs, summing to 7.1 min.", "Our DFT code, r²SCAN single point with band energies (6 atoms, 432 k-points, bands at 211 k-points): 18 s on 4 vCPUs (AMD EPYC).", "Our DFT code, r²SCAN single point with density of states (6 atoms, 243 k-points, 1,944-point k-mesh for the density of states): 12 s on 4 vCPUs (AMD EPYC).", "Our DFT code, r²SCAN+SOC single point with density of states (6 atoms, 243 k-points, 1,944-point k-mesh for the density of states): 15 s on 16 vCPUs (AMD EPYC).", "Together these used 92 vCPU-minutes."]}}